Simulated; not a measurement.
{"material": "amorphous Ga₀.₉La₀.₁O₁.₂₉N₀.₁₄ on 4H-SiC", "family": "amorphous insulators on GaN and silicon carbide", "design": {"channel": "4H-SiC", "host": "Ga", "guest": "La", "share": 0.1, "nitrogen": 0.1}, "what": "one cell of amorphous Ga₀.₉La₀.₁O₁.₂₉N₀.₁₄", "formula": "Ga44La5N7O63", "method": "Quenched from the melt with the learned potential PET-MAD, which also gave the vibrations, and relaxed with its cell in r²SCAN (our DFT code). The gap with vibrations is from one snapshot, so its difference from the gap at rest is noisy. A gap is at Γ. It passes over one filled level for every 20 anions, and up to as many empty ones that are spread over fewer than ten atoms. The optical permittivity is from r²SCAN in VASP.", "check_against_measurements": {"summary": "Barriers for holes were compared with 18 photoemission values from three groups, mostly of simple oxides on GaN. A change of insulator within one group's values was 0.63 eV off, against 1.03 eV for predicting no change, but among the metal oxides alone it was hardly better than predicting no change. Barriers for electrons failed the same check (1.6 eV off, no better than no change), and oxynitrides, the interface's own dipole and the other properties are unchecked.", "properties": {"barrier for holes": {"bar": "missed, with an error in a change of 0.63 eV, where 0.5 was allowed and predicting no change gives 1.03", "least_change_taken_as_resolved": "0.65 eV"}}, "failed": {"barrier for electrons": "an error in a change of 1.63 eV, against a bar of 0.50 and 1.60 for predicting no change"}}, "known_limit": "Against 12 measured cases on GaN and SiC, ten of this method's conduction edges were within about 0.8 eV, as often high as low. MgO's was about 3 eV too low, and that of an oxide of Al and Ti 1.5 eV too high. So a change in the barrier for electrons between insulators was no better than predicting none.", "caveats": ["By our own rule, a cell is partly crystallised if its cations' strongest Bragg peak is over half a perfect crystal's. Glassy ones have 0.15 to 0.4 of it, and some lie between.", "The hybrid's gaps of these glasses can miss those of real films by about 2 eV either way. Silica's is 9.9 eV against a measured 8.9 (Afanas'ev and Stesmans, 2000), and MgO's barriers on GaN are 2.3 eV for holes and 0.1 for electrons, against a measured 1.2 and 2.8 (Supardan and colleagues, 2019)."], "quench_ps": 14.4, "partly_crystallised": false, "density_g_cm3": 5.011, "optical_permittivity_zz": 3.539, "gap_ev": {"r2scan": 2.614, "hse06": 3.703, "dielectric_dependent_pbe0": 4.73, "dielectric_dependent_pbe0_with_vibrations": 4.479}, "cations": {"Ga": {"anions_around": 4.25, "median_bond_angstrom": 1.88}, "La": {"anions_around": 6.8, "median_bond_angstrom": 2.514}}, "largest_force_left_ev_angstrom": 0.052, "structure_from_learned_potential": {"lattice_angstrom": [[11.754, 0.0, 0.0], [0.0, 11.754, 0.0], [0.0, 0.0, 11.754]], "sites_fractional": [["O", 0.1364, 0.8222, 0.5267], ["Ga", 0.8766, 0.8277, 0.0564], ["O", 0.1735, 0.6023, 0.946], ["O", 0.0722, 0.6385, 0.7098], ["Ga", 0.6418, 0.6922, 0.9886], ["O", 0.1502, 0.8544, 0.7988], ["Ga", 0.4473, 0.2153, 0.1999], ["La", 0.4853, 0.6279, 0.7139], ["O", 0.5249, 0.3177, 0.9289], ["Ga", 0.1587, 0.6694, 0.5794], ["O", 0.9632, 0.9702, 0.3575], ["O", 0.5604, 0.5801, 0.9166], ["N", 0.5041, 0.6926, 0.3106], ["La", 0.8686, 0.4028, 0.424], ["O", 0.2578, 0.759, 0.3157], ["O", 0.3987, 0.9548, 0.7882], ["O", 0.5332, 0.2617, 0.4866], ["O", 0.6424, 0.7016, 0.544], ["Ga", 0.4486, 0.1991, 0.6897], ["Ga", 0.9913, 0.871, 0.4849], ["O", 0.067, 0.3637, 0.3901], ["O", 0.609, 0.7651, 0.7645], ["O", 0.4501, 0.0758, 0.2716], ["O", 0.5386, 0.798, 0.0497], ["O", 0.8967, 0.4881, 0.2322], ["Ga", 0.3654, 0.6498, 0.2557], ["Ga", 0.5852, 0.7663, 0.2002], ["O", 0.381, 0.7867, 0.6406], ["Ga", 0.1941, 0.453, 0.4144], ["Ga", 0.4134, 0.0498, 0.9066], ["O", 0.4683, 0.9307, 0.4503], ["Ga", 0.3052, 0.8311, 0.7688], ["O", 0.2832, 0.5793, 0.6278], ["Ga", 0.6676, 0.078, 0.8121], ["Ga", 0.6383, 0.2246, 0.9943], ["O", 0.1518, 0.073, 0.9957], ["O", 0.8115, 0.6196, 0.8225], ["Ga", 0.0115, 0.0061, 0.2096], ["O", 0.6804, 0.6491, 0.1382], ["Ga", 0.8862, 0.9667, 0.7125], ["O", 0.7348, 0.9547, 0.7457], ["O", 0.9266, 0.9953, 0.5671], ["O", 0.5871, 0.1704, 0.1322], ["Ga", 0.313, 0.427, 0.6583], ["O", 0.3642, 0.4555, 0.0455], ["Ga", 0.1229, 0.7153, 0.0397], ["O", 0.7282, 0.3666, 0.9792], ["Ga", 0.7935, 0.666, 0.5112], ["N", 0.2984, 0.3684, 0.498], ["Ga", 0.8939, 0.0867, 0.9803], ["Ga", 0.3301, 0.5814, 0.9575], ["O", 0.9078, 0.2017, 0.4007], ["O", 0.6545, 0.4586, 0.7326], ["O", 0.7551, 0.799, 0.956], ["N", 0.9098, 0.9796, 0.0922], ["Ga", 0.8793, 0.3552, 0.9386], ["Ga", 0.8124, 0.5008, 0.7265], ["O", 0.9054, 0.3891, 0.7861], ["O", 0.3299, 0.2462, 0.0987], ["O", 0.8433, 0.532, 0.5774], ["O", 0.5323, 0.4902, 0.4916], ["O", 0.3309, 0.4646, 0.8297], ["Ga", 0.8114, 0.6229, 0.226], ["Ga", 0.2399, 0.223, 0.5423], ["O", 0.0796, 0.6315, 0.1667], ["N", 0.3882, 0.9767, 0.0493], ["O", 0.4592, 0.3592, 0.6795], ["Ga", 0.1114, 0.2313, 0.0611], ["La", 0.0967, 0.4697, 0.8248], ["O", 0.9508, 0.0125, 0.8477], ["Ga", 0.2916, 0.4056, 0.1751], ["Ga", 0.0232, 0.7513, 0.8042], ["Ga", 0.1503, 0.648, 0.3052], ["N", 0.5905, 0.131, 0.685], ["O", 0.3488, 0.6733, 0.0981], ["O", 0.6125, 0.9238, 0.2228], ["La", 0.2756, 0.939, 0.4132], ["O", 0.1661, 0.1347, 0.4385], ["O", 0.8829, 0.7523, 0.1903], ["Ga", 0.3611, 0.3307, 0.9463], ["Ga", 0.5297, 0.0139, 0.1211], ["O", 0.9036, 0.7517, 0.4596], ["Ga", 0.6168, 0.4391, 0.8898], ["Ga", 0.1079, 0.9961, 0.8604], ["O", 0.345, 0.128, 0.6005], ["O", 0.2145, 0.8397, 0.0267], ["O", 0.7354, 0.3114, 0.5542], ["Ga", 0.5886, 0.6203, 0.4168], ["O", 0.9003, 0.81, 0.726], ["N", 0.6947, 0.0482, 0.4494], ["O", 0.7625, 0.1529, 0.9155], ["O", 0.1659, 0.9667, 0.2337], ["O", 0.3656, 0.1906, 0.8405], ["O", 0.429, 0.352, 0.2702], ["O", 0.1342, 0.371, 0.1442], ["O", 0.1935, 0.3167, 0.6847], ["Ga", 0.0213, 0.4828, 0.1371], ["Ga", 0.6547, 0.1724, 0.5394], ["Ga", 0.7616, 0.7674, 0.7986], ["Ga", 0.852, 0.059, 0.4312], ["O", 0.1474, 0.0855, 0.7434], ["O", 0.9941, 0.7607, 0.9592], ["O", 0.3691, 0.7247, 0.8762], ["O", 0.9745, 0.4689, 0.9904], ["N", 0.2654, 0.5227, 0.2856], ["O", 0.0558, 0.1633, 0.2023], ["O", 0.1092, 0.5892, 0.4489], ["Ga", 0.0595, 0.2107, 0.3524], ["Ga", 0.2079, 0.2088, 0.7998], ["O", 0.1865, 0.2994, 0.9272], ["O", 0.7435, 0.5879, 0.3706], ["Ga", 0.3812, 0.8078, 0.0187], ["Ga", 0.5702, 0.0041, 0.3586], ["Ga", 0.5999, 0.3833, 0.5974], ["Ga", 0.2339, 0.981, 0.0975], ["La", 0.5466, 0.9101, 0.6302], ["Ga", 0.4401, 0.369, 0.4245], ["O", 0.9624, 0.2297, 0.9922], ["O", 0.5674, 0.0694, 0.9376]]}, "structure_after_r2scan": {"lattice_angstrom": [[11.737, 0.141, -0.05], [0.141, 11.857, 0.103], [-0.05, 0.103, 11.594]], "sites_fractional": [["O", 0.1308, 0.8197, 0.523], ["Ga", 0.8797, 0.8287, 0.0598], ["O", 0.1842, 0.5942, 0.9511], ["O", 0.0773, 0.6438, 0.7143], ["Ga", 0.6544, 0.6755, 0.9724], ["O", 0.1451, 0.8619, 0.795], ["Ga", 0.4439, 0.2042, 0.1931], ["La", 0.487, 0.6383, 0.7028], ["O", 0.526, 0.3092, 0.924], ["Ga", 0.1633, 0.6716, 0.5819], ["O", 0.9658, 0.9743, 0.3571], ["O", 0.5392, 0.573, 0.9155], ["N", 0.5133, 0.6911, 0.3002], ["La", 0.8723, 0.4055, 0.4373], ["O", 0.2634, 0.7606, 0.317], ["O", 0.3886, 0.958, 0.7869], ["O", 0.5329, 0.2611, 0.483], ["O", 0.6336, 0.6877, 0.5487], ["Ga", 0.4494, 0.2001, 0.6901], ["Ga", 0.9862, 0.8726, 0.4849], ["O", 0.0688, 0.3652, 0.3957], ["O", 0.5988, 0.7803, 0.7618], ["O", 0.4529, 0.0658, 0.265], ["O", 0.5444, 0.7813, 0.0334], ["O", 0.9045, 0.4868, 0.2418], ["Ga", 0.3712, 0.6535, 0.2541], ["Ga", 0.5948, 0.7582, 0.1842], ["O", 0.3658, 0.7986, 0.6273], ["Ga", 0.1933, 0.4557, 0.4178], ["Ga", 0.4065, 0.0482, 0.9089], ["O", 0.4745, 0.9258, 0.4455], ["Ga", 0.2998, 0.8352, 0.7642], ["O", 0.2898, 0.5801, 0.6257], ["Ga", 0.6642, 0.0785, 0.8193], ["Ga", 0.6438, 0.2319, 0.003], ["O", 0.1539, 0.0711, 0.9945], ["O", 0.7632, 0.6293, 0.8431], ["Ga", 0.0183, 0.0083, 0.2099], ["O", 0.6904, 0.636, 0.1279], ["Ga", 0.885, 0.9673, 0.7124], ["O", 0.7342, 0.9563, 0.7512], ["O", 0.9274, 0.0, 0.5684], ["O", 0.5919, 0.1676, 0.1349], ["Ga", 0.3152, 0.4266, 0.6603], ["O", 0.368, 0.4443, 0.0484], ["Ga", 0.1304, 0.709, 0.0393], ["O", 0.7249, 0.3723, 0.9817], ["Ga", 0.7887, 0.6695, 0.516], ["N", 0.3, 0.3688, 0.4997], ["Ga", 0.8959, 0.0893, 0.9817], ["Ga", 0.346, 0.5738, 0.9543], ["O", 0.9088, 0.2063, 0.4016], ["O", 0.6489, 0.4608, 0.7301], ["O", 0.7544, 0.8097, 0.9632], ["N", 0.9187, 0.978, 0.0912], ["Ga", 0.879, 0.3623, 0.9481], ["Ga", 0.7991, 0.5158, 0.741], ["O", 0.9003, 0.4078, 0.7961], ["O", 0.3391, 0.2177, 0.0762], ["O", 0.8455, 0.5434, 0.5935], ["O", 0.5315, 0.4851, 0.4815], ["O", 0.3283, 0.4548, 0.8305], ["Ga", 0.8171, 0.6199, 0.226], ["Ga", 0.242, 0.2247, 0.5414], ["O", 0.083, 0.6302, 0.1706], ["N", 0.3906, 0.9633, 0.0483], ["O", 0.4622, 0.3573, 0.6792], ["Ga", 0.1146, 0.2296, 0.0621], ["La", 0.0996, 0.4726, 0.8306], ["O", 0.9495, 0.0184, 0.8456], ["Ga", 0.2924, 0.4174, 0.1813], ["Ga", 0.0265, 0.7578, 0.8057], ["Ga", 0.156, 0.6532, 0.3085], ["N", 0.5923, 0.1315, 0.6857], ["O", 0.3538, 0.667, 0.094], ["O", 0.6185, 0.915, 0.2132], ["La", 0.2785, 0.937, 0.4174], ["O", 0.1698, 0.137, 0.4379], ["O", 0.881, 0.7526, 0.1966], ["Ga", 0.3611, 0.3214, 0.9481], ["Ga", 0.5356, 0.0088, 0.1099], ["O", 0.8728, 0.7793, 0.468], ["Ga", 0.6041, 0.4357, 0.8855], ["Ga", 0.1068, 0.0023, 0.8573], ["O", 0.3514, 0.1276, 0.5962], ["O", 0.2149, 0.8346, 0.0273], ["O", 0.7349, 0.3091, 0.5545], ["Ga", 0.5908, 0.6153, 0.4126], ["O", 0.8952, 0.8094, 0.7322], ["N", 0.6961, 0.0515, 0.4423], ["O", 0.7583, 0.1525, 0.9218], ["O", 0.1723, 0.9677, 0.2362], ["O", 0.3631, 0.1895, 0.8359], ["O", 0.4115, 0.3359, 0.2669], ["O", 0.1433, 0.3678, 0.1513], ["O", 0.1917, 0.3206, 0.6831], ["Ga", 0.0288, 0.482, 0.1464], ["Ga", 0.6546, 0.1716, 0.5356], ["Ga", 0.7508, 0.7924, 0.8047], ["Ga", 0.8533, 0.0638, 0.4286], ["O", 0.144, 0.0926, 0.7387], ["O", 0.9957, 0.7528, 0.9614], ["O", 0.3645, 0.7234, 0.8667], ["O", 0.9767, 0.47, 0.9998], ["N", 0.2719, 0.529, 0.2926], ["O", 0.0575, 0.1649, 0.2025], ["O", 0.1091, 0.5925, 0.4518], ["Ga", 0.0601, 0.2143, 0.3529], ["Ga", 0.2043, 0.2114, 0.7989], ["O", 0.1811, 0.298, 0.928], ["O", 0.7492, 0.588, 0.3745], ["Ga", 0.386, 0.8007, 0.0109], ["Ga", 0.5769, 0.9958, 0.3504], ["Ga", 0.5986, 0.3817, 0.5947], ["Ga", 0.2377, 0.9731, 0.0963], ["La", 0.5346, 0.9255, 0.6318], ["Ga", 0.4372, 0.3674, 0.4197], ["O", 0.9609, 0.2316, 0.9942], ["O", 0.5626, 0.0582, 0.9406]]}, "run_times": ["r²SCAN and HSE06 on the channel's crystal in our DFT code (8 atoms): 8 s on 16 vCPUs (Intel Xeon).", "melt, quench and vibrations of the glass with PET-MAD, 6 runs (119 atoms): 1,901 to 2,742 s each on 4 vCPUs (AMD EPYC).", "r²SCAN relaxation of the glass in our DFT code, 6 runs (119 atoms): 201 to 682 s each on 16 vCPUs (AMD EPYC, Intel Xeon).", "levels of the glass in our DFT code, once with HSE06 and twice with dielectric-dependent PBE0, 6 runs (119 atoms): 408 to 1,055 s each on 16 vCPUs (AMD EPYC, Intel Xeon).", "melt and quench of the insulator on the channel with PET-MAD, 10 runs (296 atoms): 1,082 to 1,491 s each on 16 vCPUs (AMD EPYC).", "r²SCAN relaxation of the stack in our DFT code, 10 runs (392 atoms): 239 to 1,221 s each on 16 vCPUs (AMD EPYC, Intel Xeon)."]}